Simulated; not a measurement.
{"formula": "Cs2(N3)Br", "space_group": "P4/mbm", "property": "Bader charges", "method": {"name": "r²SCAN+rVV10, with Bader's analysis of the density", "program": "our DFT code", "known_error": "In our tests on over 100 crystals, our DFT code's and VASP's mean charges of an element differed by 0.01 e in the median, and by about 0.3 e at most, in perchlorates, where our DFT code's match a calculation with all the electrons."}, "notes": ["Sites are numbered by element in the order of the structure's list, and are given only where an element's atoms differ by 0.05 e or more.", "A Bader charge is not an oxidation state: in a salt it's usually smaller, and in an alloy it also counts how the atoms share the space.", "Our own script averages the atoms' charges, and gives any maximum of the density on a bond between two like atoms of a non-metal or metalloid to those atoms.", "The remaining notes are on the crystal's structure and ground state.", "r²SCAN makes azides too stable beside N₂. So an azide can seem stable though the real one would release energy by giving off N₂.", "The gap in r²SCAN+rVV10 is typically 20 to 30% too narrow, by our tests."], "structure": {"cell": {"a": 6.266, "c": 8.15}, "sites": [["Cs", "4e", 0, 0, 0.2462], ["N", "2c", 0, 0.5, 0.5], ["N", "4h", 0.1329, 0.6329, 0.5], ["Br", "2d", 0, 0.5, 0]], "relaxed_in": "r²SCAN+rVV10", "starting_structure": "a calculated one from the Materials Cloud three-dimensional crystals database, as copied in the data set Massive Atomic Diversity"}, "values": {"mean_charges_e": {"Cs": 0.85, "N": -0.29, "Br": -0.83}, "charges_of_unlike_sites_e": {"N1": -0.25, "N2": -0.31}, "mean_basin_volumes_Å3": {"Cs": 36.1, "N": 14.9, "Br": 43.0}}, "ground_state": {"method": "r²SCAN+rVV10", "program": "our DFT code", "energy_above_hull_meV_per_atom": 0, "magnetic_order": "none"}, "run_times": {"this_property": ["Our DFT code, r²SCAN+rVV10 single point with Bader charges (12 atoms, 108 k-points): 11 s on 4 vCPUs (AMD EPYC)."]}}